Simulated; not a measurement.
{"formula": "Cs2PbCl6", "space_group": "Fm-3m", "property": "Bader charges", "method": {"name": "r²SCAN+rVV10, with Bader's analysis of the density", "program": "our DFT code", "known_error": "In our tests on over 100 crystals, our DFT code's and VASP's mean charges of an element differed by 0.01 e in the median, and by about 0.3 e at most, in perchlorates, where our DFT code's match a calculation with all the electrons."}, "notes": ["A Bader charge is not an oxidation state: in a salt it's usually smaller, and in an alloy it also counts how the atoms share the space.", "Our own script averages the atoms' charges, and gives any maximum of the density on a bond between two like atoms of a non-metal or metalloid to those atoms.", "The values leave out spin–orbit coupling.", "The remaining notes are on the crystal's structure and ground state.", "The gap of a halide in r²SCAN+rVV10 is typically 25 to 35% too narrow, by our tests."], "values": {"mean_charges_e": {"Cs": 0.88, "Pb": 1.74, "Cl": -0.58}, "mean_basin_volumes_Å3": {"Cs": 36.3, "Pb": 16.1, "Cl": 31.5}}, "structure": {"cell": {"a": 10.363}, "sites": [["Cs", "8c", 0.25, 0.25, 0.25], ["Pb", "4a", 0, 0, 0], ["Cl", "24e", 0.2454, 0, 0]], "relaxed_in": "r²SCAN+rVV10", "starting_structure": "a measured one from the Crystallography Open Database"}, "ground_state": {"method": "r²SCAN+rVV10", "program": "our DFT code", "energy_above_hull_meV_per_atom": 0, "magnetic_order": "none"}, "run_times": {"this_property": ["Our DFT code, r²SCAN+rVV10 single point with Bader charges (9 atoms, 5×5×5 k-mesh): 10 s on 4 vCPUs (AMD EPYC)."]}}